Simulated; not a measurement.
{"formula": "Y2ScAg6", "space_group": "C2/m", "property": "relaxed structure and formation energy", "method": {"name": "r²SCAN", "program": "dft", "known_error": "On alloys and other crystals with few anions or none in our tests, it missed measured formation enthalpies by 0.05 eV per atom and volumes by 1.5% on average. Its competing phases and elements may have used any of our builds. Put on one zero, their energies agreed within 0.13 meV per atom in nine of ten, but about one magnetic run in fifty ended in another state."}, "notes": ["A learned potential took the relaxation's first steps, and DFT finished it. No distortion of lower symmetry was looked for, except any that an order of spins or orbitals brings, so the crystal may be unstable against one.", "The hull is built from a list of measured and predicted phases of these elements, in the same method. Most of those were relaxed by a learned potential and then loosely by DFT, which in a few left the potential's cell as it was.", "In our tests the cohesive energies of 22 transition metals missed by 0.4 eV per atom on average, and a compound carries its elements' errors in proportion.", "The states at the Fermi level are averaged over about 0.1 eV.", "A label such as Ag1 counts that element's sites, in the structure's order.", "The formation energy is relative to hcp Y (ferromagnetic in r²SCAN, unlike the real metal; the moments lower that metal by about 40 meV per Y atom), hcp Sc (ferromagnetic in r²SCAN, unlike the real metal; the moments lower that metal by about 40 meV per Sc atom) and fcc Ag.", "Our list of phases has no other structure of this formula, so none was compared."], "caution": "Some of these results are doubtful; see the notes after them.", "values": {"formation_energy_eV_per_atom": -0.226, "energy_above_hull_meV_per_atom": 81, "cohesive_energy_eV_per_atom": 3.5, "band_gap_eV": 0.0, "states_at_fermi_level_per_eV_per_atom": 0.5, "unenhanced_sommerfeld_coefficient_mJ_per_K2_per_mol_of_atoms": 1.18, "density_g_per_cm3": 7.77, "volume_Å3_per_atom": 20.66, "magnetic_order": "none", "dimensions_of_bonding": 3, "is_polar": false, "nearest_neighbours_Å": {"Ag–Ag": 2.89, "Sc–Ag": 2.96, "Y–Ag": 3.0}, "neighbours": {"Y": "10 Ag at 3.00 to 3.14 Å and 2 Sc at 3.66 Å", "Sc": "10 Ag at 2.96 to 3.08 Å and 4 Y at 3.66 Å", "Ag1": "5 Ag at 2.89 to 3.15 Å, 3 Sc (1 at 2.96, 1 at 2.99 and 1 at 3.08 Å) and 2 Y at 3.02 Å", "Ag2": "5 Ag at 2.96 to 3.11 Å, 1 Sc at 2.98 Å and 4 Y (2 at 3.00, 1 at 3.04 and 1 at 3.14 Å)"}, "shortest_distances_of_other_pairs_Å": {"Y–Y": 3.78}, "lowest_mixture_of_other_formulas": [{"formula": "YAg2", "space_group": "I4/mmm", "share_of_atoms": 0.667, "formation_energy_eV_per_atom": -0.315, "structure_is_from": "the Materials Project"}, {"formula": "ScAg2", "space_group": "I4/mmm", "share_of_atoms": 0.333, "formation_energy_eV_per_atom": -0.292, "structure_is_from": "the Materials Project"}], "energy_above_that_mixture_meV_per_atom": 81}, "structure": {"cell": {"a": 5.202, "b": 15.782, "c": 5.192, "beta": 119.27}, "sites": [["Y", "4g", 0, 0.1632, 0], ["Sc", "2c", 0, 0, 0.5], ["Ag", "4i", 0.3467, 0, 0.1808], ["Ag", "8j", 0.1693, 0.3369, 0.3377]], "relaxed_in": "r²SCAN", "before_relaxation": {"source": "a calculated one from the Alexandria database", "space_group": "C2/m", "cell": {"a": 5.254, "b": 15.911, "c": 5.241, "beta": 119.52}, "sites": [["Y", "4g", 0, 0.164, 0], ["Sc", "2c", 0, 0, 0.5], ["Ag", "4i", 0.3424, 0, 0.1784], ["Ag", "8j", 0.1693, 0.3374, 0.3369]]}}, "notes_on_the_results": {"notes": ["In a separate calculation of its elastic constants at 0 K, a strain lowered the structure's energy, so it came out mechanically unstable. These values are for it undistorted.", "No lower state came from starting with parallel spins."]}, "run_times": {"relaxation_and_ground_state": ["The learned potential PET-MAD, first guess at the structure, which DFT may not use (9 atoms): 17 s on 4 vCPUs (Intel Xeon).", "r²SCAN single point, 2 runs (9 atoms): 18 s (192 k-points, light settings) and 43 s (60 k-points, spin-polarised) on 4 vCPUs (Intel Xeon).", "r²SCAN single point, 3 runs (9 atoms): from 8 s (192 k-points, spin-polarised, light settings) to 20 s (480 k-points) on 16 vCPUs, summing to 38 s.", "r²SCAN relaxation (9 atoms, 192 k-points, 5 steps): 8 s on 16 vCPUs (AMD EPYC).", "r²SCAN single point with band energies (9 atoms, 320 k-points, bands at 432 k-points): 16 s on 16 vCPUs (Intel Xeon).", "Together these used 22 vCPU-minutes."]}}